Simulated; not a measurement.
{"formula": "NiMoO4", "space_group": "P2/c", "property": "lattice thermal conductivity", "of": {"temperature_K": 300}, "method": {"name": "the phonons' Boltzmann equation with three-phonon, four-phonon and isotope scattering but none by spins, and wave-like tunnelling between branches, on forces from r²SCAN+U", "program": "The DFT code, phono3py 4.13 and FourPhonon 1.3, with our own scripts for the force constants", "known_error": "In our test of r²SCAN near 300 K on 44 crystals that are bonded in three dimensions, it lay typically 13% above single crystals' measured values and 50% above polycrystals', and one in ten was off by a factor of 2. None of those was a metal or a magnet, or held hydrogen."}, "notes": ["The crystal is taken as perfectly ordered, and any mixing of its elements on one kind of site, as in a solid solution, would usually lower the conductivity, and greatly if their masses differ widely.", "The conductivity is a mean over directions, for the perfect lattice as it is at 0 K, whether or not that survives to this temperature.", "The force constants were fitted to the forces in 58 randomly displaced supercells, with Born charges found by perturbation theory with PBEsol+U, on the crystal as relaxed in that.", "The forces are those of its antiferromagnetic order at 0 K. Heat that the spins carry is left out, and so is their scattering of phonons. In our test at 300 K, MnF₂, MnO and MnTe, and NiO and Fe₂O₃ with a U, came out at 0.7 to 1.4 times their measured conductivities, but Cr₂O₃ at 3.4 times.", "The strongest bonds set the cubic forces' share, which says little of a loosely held atom.", "The carriers' medians are weighted by the heat that each mode carries, and that of the free path needn't be the product of the other two. These medians follow whichever modes still carry the heat, so more scattering can raise them.", "Branches are counted from the lowest at each wavevector.", "The phonons' mesh has 729 wavevectors, and a listed mode's share of the heat is that of all its equivalent wavevectors together. The modes nearest Γ also stand for the longer waves that the mesh misses, so their shares, and those of the lowest frequencies, depend on the mesh.", "Tunnelling between branches is in the conductivity, and is left out of the shares of the heat and of the medians. Tunnelling isn't calculated again for any figure in grains, with one isotope or without four-phonon scattering.", "The grains' walls are taken to scatter every phonon.", "The heat capacity and the diffusivity too are the vibrations' alone.", "Wavevectors q are in the reciprocal axes of the conventional cell.", "The remaining notes are on the crystal's structure and ground state.", "In our tests on oxides of divalent Mn or Ni, the gap in r²SCAN with a U was mostly too narrow, by up to 1.8 eV.", "r²SCAN+U can choose the wrong magnetic order, or give one to a crystal that really has none."], "caution": "Some of these results are doubtful; see the notes after them.", "structure": {"cell": {"a": 4.603, "b": 5.687, "c": 4.871, "beta": 90.78}, "sites": [["Ni", "2e", 0, 0.161, 0.25], ["Mo", "2f", 0.5, 0.6862, 0.25], ["O", "4g", 0.2425, 0.1219, 0.9055], ["O", "4g", 0.2798, 0.3922, 0.4341]], "relaxed_in": "r²SCAN+U (U = 2.4 eV on Ni and 2.7 eV on Mo)", "starting_structure": "a calculated one from the Materials Project"}, "values": {"conductivity_W_per_m_K": 8.6, "conductivity_by_axis_W_per_m_K": {"a": 7.7, "b": 6.1, "c": 12}, "isotopically_pure_conductivity_W_per_m_K": 8.8, "conductivity_in_100_nm_grains_W_per_m_K": 6.2, "lattice_thermal_diffusivity_mm2_per_s": 3.0, "isochoric_heat_capacity_MJ_per_m3_K": 2.88, "heat_carriers": {"median_free_path_nm": 24, "median_speed_km_per_s": 3.5, "median_lifetime_ps": 6.3, "percent_of_heat_capacity_that_carries_half_the_heat": 1.6}, "frequency_below_which_heat_is_carried_cm-1": {"50%": 86, "90%": 217}, "percent_of_heat_by_frequency_cm-1": {"0 to 50": 22, "50 to 100": 37, "100 to 150": 22, "150 to 200": 8, "200 to 250": 4, "250 to 300": 2, "300 to 350": 2, "over 350": 3}, "percent_of_heat_by_branch": {"1": 25, "2": 29, "3": 22, "4": 6, "5": 3, "6": 2, "7 to 36": 13}, "modes_that_carry_the_most_heat": [{"branch": 3, "at": "q = (1/9, 0, 0)", "equivalent_wavevectors": 2, "frequency_cm-1": 51, "speed_km_per_s": 6.3, "lifetime_ps": 34, "percent_of_heat": 3.1}, {"branch": 3, "at": "q = (0, 0, 1/9)", "equivalent_wavevectors": 2, "frequency_cm-1": 57, "speed_km_per_s": 7.4, "lifetime_ps": 22, "percent_of_heat": 2.5}, {"branch": 3, "at": "q = (0, 1/9, 0)", "equivalent_wavevectors": 2, "frequency_cm-1": 42, "speed_km_per_s": 6.4, "lifetime_ps": 32, "percent_of_heat": 2.1}, {"branch": 1, "at": "q = (1/9, 1/9, 0)", "equivalent_wavevectors": 4, "frequency_cm-1": 32, "speed_km_per_s": 3.3, "lifetime_ps": 54, "percent_of_heat": 2.1}, {"branch": 2, "at": "q = (1/9, 1/9, 0)", "equivalent_wavevectors": 4, "frequency_cm-1": 40, "speed_km_per_s": 4.6, "lifetime_ps": 24, "percent_of_heat": 1.8}, {"branch": 2, "at": "q = (1/9, 0, −1/9)", "equivalent_wavevectors": 2, "frequency_cm-1": 39, "speed_km_per_s": 3.5, "lifetime_ps": 76, "percent_of_heat": 1.7}, {"branch": 2, "at": "q = (1/9, 0, 0)", "equivalent_wavevectors": 2, "frequency_cm-1": 32, "speed_km_per_s": 4.0, "lifetime_ps": 46, "percent_of_heat": 1.6}, {"branch": 1, "at": "q = (1/9, 0, 1/9)", "equivalent_wavevectors": 2, "frequency_cm-1": 40, "speed_km_per_s": 3.5, "lifetime_ps": 72, "percent_of_heat": 1.6}], "heat_capacity_weighted_anharmonic_linewidth_percent_of_frequency": 1.9, "cubic_forces_at_classical_thermal_displacements_percent_of_harmonic": 14, "four_phonon_percent_of_heat_carrying_phonons_scattering": 5, "tunnelling_percent_of_conductivity": 4}, "ground_state": {"method": "r²SCAN+U", "program": "dft", "energy_above_hull_meV_per_atom": 0, "magnetic_order": "antiferromagnetic"}, "notes_on_the_results": {"notes": ["The conductivity would be 5% higher without four-phonon scattering, and 2% lower in the relaxation-time approximation.", "Our own correction for the longest sound waves, which phono3py's mesh samples poorly, gives 11% of the conductivity.", "The fitted force constants give no imaginary phonon.", "Its harmonic spectrum, by frozen waves, leaves it unsettled whether any mode is imaginary. The lowest came out at 7i cm⁻¹ at q = (0, 1/2, 0)."]}, "run_times": {"this_property": ["Drawing of randomly displaced supercells: 2 s on 4 vCPUs (AMD EPYC).", "r²SCAN+U single point, 62 runs (spin-polarised): from 62 s (72 atoms, 2×2×2 k-mesh) to 9.5 min (120 atoms, 6 k-points) on 16 vCPUs, summing to 4.0 h.", "PBEsol+U single point (24 atoms, 36 k-points, spin-polarised): 16 s on 4 vCPUs (AMD EPYC).", "PBEsol+U single point (24 atoms, 150 k-points, spin-polarised): 14 s on 16 vCPUs (AMD EPYC).", "PBEsol+U relaxation (24 atoms, 36 k-points, spin-polarised, 7 steps): 54 s on 16 vCPUs (Intel Xeon).", "PBEsol+U single point with band energies, 3 runs (24 atoms, 150 k-points, spin-polarised): from 16 s (bands at 22 k-points) to 36 s (bands at 52 k-points) on 16 vCPUs (AMD EPYC), summing to 75 s.", "PBEsol+U DFPT permittivity and Born charges with their ground state (24 atoms, 75 k-points, 144-point k-mesh for the field's response in a reduced basis, spin-polarised): 7.3 min on 16 vCPUs (Intel Xeon).", "phono3py and FourPhonon, phonon Boltzmann transport with three-phonon scattering and randomly sampled four-phonon processes, after a fit of force constants to given forces (12 atoms, 729 three-phonon q-points): 5.3 min on 16 vCPUs (AMD EPYC).", "Together these used 67 vCPU-hours."]}}